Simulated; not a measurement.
{"formula": "K2LiPuCl5", "space_group": "Cmc2_1", "property": "electric field gradients and quadrupole couplings", "method": {"name": "r²SCAN+U (U = 1 eV on Pu)", "program": "dft", "known_error": "In our tests on 74 crystals, none a known magnet or with a U, 83 quadrupole couplings lay typically 10% from the measured ones, but small ones can be far off, and in four salts with nearly degenerate d orbitals Fe's Mössbauer splittings were mostly 1.6 to 3 times too large."}, "notes": ["The gradients are for atoms at rest. Vzz is the tensor's principal value of largest size. A coupling is the size of eQVzz/h, for the isotope's tabulated quadrupole moment Q (Stone, IAEA, INDC(NDS)-0833, 2021). A site's number counts its element's sites in the structure's order.", "Spin–orbit coupling is left out, which can move the gradients at and beside Pu. In our tests it moved some heavy elements' by next to nothing, and Bi's in Bi₂Se₃ by over half.", "The gradients are those of the magnetic state, whose order, uneven filling of the orbitals or slight distortion can give a site a gradient or an asymmetry that the structure's symmetry forbids. Where it makes a site's atoms differ, the largest is given. An NQR line leaves out the hyperfine field of that order, which would split it.", "The remaining notes are on the crystal's structure and ground state.", "In our tests, r²SCAN+U put plutonium's dihalides, Pu₂Cl₅ and Pu₂Br₅ 40 to 110 meV per atom below mixtures of the metal and the trihalide. That is doubtful, since a study of the phase diagram of Pu and PuCl₃ found no lower chloride (Los Alamos report LADC-5728).", "The ground state's two gaps alone don't show whether spin–orbit coupling has inverted the bands.", "With spin–orbit coupling a gap in r²SCAN+U is usually too narrow, unless the bands are inverted, so it needn't be nearer the real one than the gap without.", "r²SCAN+U can choose the wrong magnetic order, or give one to a crystal that really has none."], "caution": "Some of these results are doubtful; see the notes after them.", "values": {"sites": {"K1": {"Vzz_1e21_V_per_m2": 1.04, "asymmetry": 0.93, "isotope": "39K", "quadrupole_coupling_size_MHz": 1.52, "highest_NQR_line_MHz": 0.861}, "K2": {"Vzz_1e21_V_per_m2": 1.0, "asymmetry": 0.54, "isotope": "39K", "quadrupole_coupling_size_MHz": 1.46, "highest_NQR_line_MHz": 0.764}, "Li": {"Vzz_1e21_V_per_m2": 0.108, "asymmetry": 0.39, "isotope": "7Li", "quadrupole_coupling_size_MHz": 0.105, "highest_NQR_line_MHz": 0.054}, "Pu": {"Vzz_1e21_V_per_m2": null}, "Cl1": {"Vzz_1e21_V_per_m2": -2.23, "asymmetry": 0.48, "Vzz_axis": "at 63° to its shortest bond (to Li)", "isotope": "35Cl", "quadrupole_coupling_size_MHz": 4.41, "highest_NQR_line_MHz": 2.29}, "Cl2": {"Vzz_1e21_V_per_m2": -2.42, "asymmetry": 0.54, "Vzz_axis": "along b", "isotope": "35Cl", "quadrupole_coupling_size_MHz": 4.78, "highest_NQR_line_MHz": 2.51}, "Cl3": {"Vzz_1e21_V_per_m2": -0.61, "asymmetry": 0.09, "Vzz_axis": "at 23° to its shortest bond (to Li)", "isotope": "35Cl", "quadrupole_coupling_size_MHz": 1.21, "highest_NQR_line_MHz": 0.604}, "Cl4": {"Vzz_1e21_V_per_m2": -1.14, "asymmetry": 0.43, "Vzz_axis": "along a", "isotope": "35Cl", "quadrupole_coupling_size_MHz": 2.25, "highest_NQR_line_MHz": 1.16}, "Cl5": {"Vzz_1e21_V_per_m2": 0.71, "asymmetry": 0.27, "Vzz_axis": "at 32° to its shortest bond (to Li)", "isotope": "35Cl", "quadrupole_coupling_size_MHz": 1.4, "highest_NQR_line_MHz": 0.707}}}, "structure": {"cell": {"a": 4.234, "b": 17.824, "c": 13.231}, "sites": [["K", "4a", 0, 0.1003, 0], ["K", "4a", 0, 0.1278, 0.3448], ["Li", "4a", 0, 0.4572, 0.2547], ["Pu", "4a", 0, 0.1968, 0.6488], ["Cl", "4a", 0, 0.0355, 0.672], ["Cl", "4a", 0, 0.2879, 1.0025], ["Cl", "4a", 0, 0.3196, 0.2974], ["Cl", "4a", 0, 0.354, 0.6698], ["Cl", "4a", 0, 0.4904, 0.9115]], "relaxed_in": "r²SCAN+U (U = 1 eV on Pu)", "starting_structure": "a calculated one from the Alexandria database"}, "ground_state": {"method": "r²SCAN+U", "program": "dft", "energy_above_hull_meV_per_atom": 13, "magnetic_order": "ferromagnetic", "kind_of_order_is_decided_in_this_method": false}, "notes_on_the_results": {"notes": ["In 10²¹ V/m², Vzz comes out as +9.96 (asymmetry 0.69) at Pu. That isn't given as a value, since the f shell may be partly filled, and this calculation can't be relied on for which of its orbitals are filled.", "By Löwdin's projections, Cl1's p orbital along the axis of Vzz holds 1.91 electrons, and the two across it 1.87 each on average; Cl2's p orbital along the axis of Vzz holds 1.87 electrons, and the two across it 1.82 each on average; Cl4's p orbital along the axis of Vzz holds 1.90 electrons, and the two across it 1.87 each on average. These counts move charge from anions to cations, so they compare only between sites with like neighbours, and to about 0.03 electron. In our tests an imbalance of under 0.2 electron followed the gradient poorly.", "Where the asymmetry is near 1, Vzz's sign and axis say little.", "The remaining notes are on the crystal's structure and ground state.", "The lowest calculated mixture of competing phases rests on the fitted energy of Pu, with which that metal's compounds can be off by 1 eV for each of its atoms. Alloys and other metal-rich compounds of Pu are left out in r²SCAN+U, and one of them might lower the mixture.", "The ground state's moments on plutonium are the spins alone, without the orbital moments that spin–orbit coupling brings. The real moments on plutonium, and their order, may be quite different, or they may vanish.", "The magnetic order is undecided, since the lowest states are too close to rank with confidence.", "The electrons with a U may settle in several states, and this is the lowest that a search found in this cell."]}, "run_times": {"this_property": ["r²SCAN+U single point with electric field gradients (18 atoms, 96 k-points, spin-polarised): 2.2 min on 16 vCPUs (Intel Xeon).", "r²SCAN+U single point (18 atoms, 96 k-points, spin-polarised): 1.9 min on 16 vCPUs (Intel Xeon).", "Together these used 66 vCPU-minutes."]}}